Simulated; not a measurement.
{"formula": "LaCdSnH", "space_group": "P4/nmm", "property": "band gap", "method": {"name": "HSE06, without phonons or spin–orbit coupling, but for the values that name the coupling", "program": "dft", "known_error": "In our tests HSE06 closed several narrow gaps, of up to 0.3 eV, and an optical one of 0.75 eV. A zero can also be false where the real crystal has a lower symmetry."}, "values": {"band_gap_eV": 0.0, "band_gap_with_spin_orbit_eV": 0.0}, "structure": {"origin_choice": 2, "cell": {"a": 4.502, "c": 8.364}, "sites": [["La", "2c", 0.25, 0.25, 0.361], ["Cd", "2a", 0.75, 0.25, 0], ["Sn", "2c", 0.25, 0.25, 0.7745], ["H", "2b", 0.75, 0.25, 0.5]], "relaxed_in": "r²SCAN", "starting_structure": "a guess, made by putting other elements into another crystal's structure, and relaxing or resizing it with learned potentials"}, "ground_state": {"method": "r²SCAN", "program": "dft", "energy_above_hull_meV_per_atom": 0, "band_gap_eV": 0.0, "band_gap_with_spin_orbit_eV": 0.0, "magnetic_order": "none"}, "notes_on_the_results": {"notes": ["The valence and conduction bands overlap, by at least 0.49 eV.", "When HSE06 is made self-consistent with spin–orbit coupling, any gap is still under 0.05 eV."]}, "run_times": {"this_property": ["HSE06 single point with band energies (8 atoms, 108 k-points, bands at 7 k-points): 21 s on 16 vCPUs (Intel Xeon).", "HSE06+SOC single point with band energies (8 atoms, 108 k-points, bands at 2 k-points): 3.0 min on 16 vCPUs (Intel Xeon).", "Together these used 54 vCPU-minutes."]}}